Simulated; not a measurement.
{"formula": "Ag3In2(PO4)3", "space_group": "C2/c", "property": "relaxed structure and formation energy", "method": {"name": "r²SCAN", "program": "dft", "known_error": "On oxides and halides in our tests, it missed measured formation enthalpies by 0.07 eV per atom and volumes by 1% on average. Its competing phases and elements may have used any of our builds. Put on one zero, their energies agreed within 0.13 meV per atom in nine of ten, but about one magnetic run in fifty ended in another state."}, "notes": ["A learned potential took the relaxation's first steps, and DFT finished it. No distortion of lower symmetry was looked for, except any that an order of spins or orbitals brings, so the crystal may be unstable against one.", "The hull is built from a list of measured and predicted phases of these elements, in the same method. Most of those were relaxed by a learned potential and then loosely by DFT, which in a few left the potential's cell as it was.", "In our tests the cohesive energies of 22 transition metals missed by 0.4 eV per atom on average, and a compound carries its elements' errors in proportion.", "A label such as Ag1 counts that element's sites, in the structure's order.", "Our list of phases has no other structure of this formula, so none was compared.", "r²SCAN puts Cu's and Ag's filled d levels too high, so such a compound's gap is typically 0.8 to 1.5 eV too narrow, and can close."], "structure": {"cell": {"a": 12.635, "b": 12.875, "c": 6.621, "beta": 113.61}, "sites": [["Ag", "4a", 0, 0, 0], ["Ag", "4e", 0, 0.2188, 0.25], ["Ag", "4e", 0, 0.4976, 0.25], ["In", "8f", 0.2276, 0.3439, 0.1533], ["P", "4e", 0, 0.7695, 0.25], ["P", "8f", 0.2401, 0.3986, 0.6371], ["O", "8f", 0.0522, 0.3009, 0.9555], ["O", "8f", 0.0904, 0.1583, 0.7203], ["O", "8f", 0.1386, 0.0727, 0.3344], ["O", "8f", 0.1684, 0.4984, 0.6298], ["O", "8f", 0.1758, 0.3383, 0.4205], ["O", "8f", 0.241, 0.329, 0.8307]], "relaxed_in": "r²SCAN", "before_relaxation": {"source": "a calculated one from the Materials Project", "space_group": "C2/c", "cell": {"a": 12.862, "b": 13.109, "c": 6.722, "beta": 114.24}, "sites": [["Ag", "4a", 0, 0, 0], ["Ag", "4e", 0, 0.2231, 0.25], ["Ag", "4e", 0, 0.4991, 0.25], ["In", "8f", 0.2291, 0.3435, 0.1537], ["P", "4e", 0, 0.7683, 0.25], ["P", "8f", 0.2425, 0.3988, 0.639], ["O", "8f", 0.0533, 0.3016, 0.9552], ["O", "8f", 0.0891, 0.1601, 0.719], ["O", "8f", 0.1355, 0.0748, 0.3258], ["O", "8f", 0.1718, 0.4985, 0.6288], ["O", "8f", 0.1789, 0.3398, 0.4209], ["O", "8f", 0.2404, 0.3294, 0.8287]]}}, "values": {"formation_energy_eV_per_atom": -1.845, "energy_above_hull_meV_per_atom": 0, "cohesive_energy_eV_per_atom": 4.73, "band_gap_eV": 1.67, "gap_is_direct": false, "least_direct_gap_eV": 1.71, "density_g_per_cm3": 5.64, "volume_Å3_per_atom": 12.34, "magnetic_order": "none", "dimensions_of_bonding": 3, "is_polar": false, "nearest_neighbours_Å": {"P–O": 1.51, "In–O": 2.11, "Ag–O": 2.4}, "neighbours": {"Ag1": "6 O (2 at 2.40, 2 at 2.50 and 2 at 2.59 Å) [AgO₆ octahedron, angles 74 to 106°]", "Ag2": "8 O (6 at 2.48 to 2.56 and 2 at 2.96 Å)", "Ag3": "8 O (4 at 2.55 to 2.56 and 4 at 2.88 to 2.90 Å) [2 more O at 3.42 Å]", "In": "6 O at 2.11 to 2.26 Å [InO₆ octahedron, angles 80 to 109°]", "P1 and P2": "4 O at 1.51 to 1.56 Å", "O1, O2 and O5": "1 P at 1.54 to 1.55 Å, 1 In at 2.11 to 2.15 Å (P–O–In 122 to 135°) and 2 Ag (1 at 2.50 to 2.56 and 1 at 2.88 to 2.96 Å)", "O3": "1 P at 1.51 Å and 3 Ag (1 at 2.40, 1 at 2.48 and 1 at 2.59 Å)", "O4": "1 P at 1.56 Å, 1 In at 2.15 Å (P–O–In 127°) and 2 Ag at 2.55 and 2.56 Å", "O6": "1 P at 1.56 Å and 2 In at 2.22 and 2.26 Å"}, "shortest_distances_of_other_pairs_Å": {"Ag–Ag": 3.27, "Ag–P": 3.31, "In–In": 3.35, "Ag–In": 3.57}, "lowest_mixture_of_other_formulas": [{"formula": "InPO4", "space_group": "Cmcm", "share_of_atoms": 0.6, "formation_energy_eV_per_atom": -2.253, "structure_is_from": "the Materials Project"}, {"formula": "Ag3PO4", "space_group": "C2/c", "share_of_atoms": 0.4, "formation_energy_eV_per_atom": -1.234, "structure_is_by_analogy": true}], "energy_above_that_mixture_meV_per_atom": 0}, "notes_on_the_results": {"notes": ["Through its 6 O, Ag1 shares faces with 2 Ag, edges with 2 Ag, and corners with 2 In and 6 P. Through its 8 O, Ag2 shares faces with 2 Ag, edges with 1 Ag, 2 In and 2 P, and corners with 2 Ag, 2 In and 4 P. Through its 8 O, Ag3 shares edges with 3 Ag, 4 In and 3 P, and corners with 2 Ag and 2 P. Through its 6 O, In shares edges with 3 Ag and 1 In, and corners with 2 Ag and 6 P. Through its 4 O, P1 shares edges with 3 Ag, and corners with 2 Ag and 4 In. Through its 4 O, P2 shares an edge with 1 Ag, and corners with 5 Ag and 4 In.", "The formation energy is relative to fcc Ag, tetragonal In, black P (measured enthalpies usually start from red P or else from white P, which lies higher) and O₂ molecules.", "The Ag₃PO₄ in the mixture lies 12 meV per atom below a measured form, which is in space group P-43n (COD 1007043).", "The relaxed crystal is itself among the listed phases, one from the Materials Project, and the Materials Project or the COD lists a sample in its space group.", "No moments survive from a start with parallel spins.", "The band gap is indirect, from the zone-boundary point k = (0.5, 0.5, 0) to Γ. The least direct gap lies at Γ. Here k is in the reciprocal axes of the conventional cell."]}, "run_times": {"relaxation_and_ground_state": ["The learned potential PET-MAD, first guess at the structure, which DFT may not use (40 atoms): 13 s on 4 vCPUs (Intel Xeon).", "r²SCAN single point, 2 runs (40 atoms): 12 s (90 k-points) and 17 s (24 k-points, spin-polarised) on 16 vCPUs (AMD EPYC).", "r²SCAN relaxation (40 atoms, 24 k-points, 6 steps): 18 s on 16 vCPUs (AMD EPYC).", "r²SCAN single point with band energies, 2 runs (40 atoms, 24 k-points): 13 s (bands at 27 k-points) and 24 s (bands at 68 k-points) on 16 vCPUs (AMD EPYC).", "Together these used 23 vCPU-minutes."]}}